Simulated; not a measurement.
{"formula": "Cu2ZnSiTe3S", "space_group": "Cm", "property": "surface energy and band edges", "of": {"face": "(1 1 -1)", "terminations": ["Cu, with Te at 0.41 Å beneath it as cut", "Te, with Si at 0.66 Å beneath it as cut"]}, "method": {"name": "r²SCAN on a slab, with HSE06 for the band edges that are marked so", "program": "dft", "known_error": "In our tests on ten faces, ionisation energies were on average 0.4 eV off in HSE06 and 0.8 in r²SCAN, and up to 1.1 and 1.7 too low (MgO), and seven faces' affinities 0.3 and 0.4 eV off on average, and up to 0.9 and 1.2; the surface energy is untested."}, "notes": ["The cut breaks 5.3 Cu–Te (2.56 to 2.58 Å), 2.7 Si–Te (2.54 Å) and 2.7 Zn–Te (2.70 Å) bonds per nm², for the two new faces together.", "The slab's two sides differ, so its energy and stress are their means, and any pair of numbers is in the order of the terminations.", "The slab is bare and stoichiometric. A learned potential (PET-OMat) chose its cut and starting positions, from which r²SCAN relaxed it, with its middle held. A reconstruction may have been missed.", "The values leave out spin–orbit coupling.", "The remaining notes are on the crystal's structure and ground state.", "r²SCAN puts Cu's and Ag's filled d levels too high, so such a compound's gap is typically 0.6 to 1.1 eV too narrow, and can close."], "caution": "Some of these results are doubtful; see the notes after them.", "structure": {"cell": {"a": 8.15, "b": 8.236, "c": 7.008, "beta": 124.71}, "sites": [["Cu", "4b", 0, 0.2234, 0], ["Zn", "2a", 0.4683, 0, 0.4627], ["Si", "2a", 0.0046, 0, 0.4626], ["Te", "2a", 0.6222, 0, 0.2084], ["Te", "4b", 0.12, 0.2422, 0.7334], ["S", "2a", 0.1074, 0, 0.2331]], "relaxed_in": "r²SCAN", "starting_structure": "a calculated one from the Open Quantum Materials Database", "slab": {"atoms": 32, "thickness_A": 20.6, "surface_cell": {"a": 5.79, "b": 7.08, "gamma": 113.9}}}, "values": {"mean_surface_energy_J_per_m2": 0.45, "ionisation_energy_eV": [5.06, 5.09], "electron_affinity_eV": [4.5, 4.53], "ionisation_energy_hse06_eV": [5.57, 5.47], "electron_affinity_hse06_eV": [4.46, 4.36], "mean_tensile_surface_stress_averaged_over_directions_N_per_m": 0.3, "outer_atoms_move_out_from_slab_middle_A": [{"Cu": -0.94}, {"Te": -0.15}]}, "ground_state": {"method": "r²SCAN", "program": "dft", "energy_above_hull_meV_per_atom": 48, "magnetic_order": "none"}, "notes_on_the_results": {"notes": ["Relaxing moves Cu atoms by up to 1.1 Å, so the values are of a face that has rearranged, and may no longer end as it was cut.", "Another cut of this face gives 0.4 J/m², as the mean of its two sides."]}, "run_times": {"this_property": ["The learned potential PET-OMat, first guess at the structure, which DFT may not use (8 atoms): 12 s on 4 vCPUs (AMD EPYC).", "The learned potential PET-OMat, screening and relaxations of candidate slabs, 4 runs (at most 128 atoms): from 52 s (1 face) to 4.0 min (13 faces) on 16 vCPUs, summing to 7.5 min.", "r²SCAN single point, 23 runs: from 19 s (24 atoms, 20 k-points, cell with vacuum) to 5.7 min (64 atoms, 40 k-points, cell with vacuum) on 16 vCPUs (AMD EPYC), summing to 30 min.", "r²SCAN single point, 4 runs: from 23 s (8 atoms, 140 k-points) to 63 s (24 atoms, 16 k-points, cell with vacuum) on 4 vCPUs (AMD EPYC), summing to 2.8 min.", "r²SCAN single point, 2 runs (8 atoms): 12 s (150 k-points) and 18 s (144 k-points) on 4 vCPUs (Intel Xeon 6975P-C).", "r²SCAN single point (16 atoms, 84 k-points): 23 s on 16 vCPUs (AMD EPYC).", "r²SCAN relaxation in a fixed cell, 8 runs (cell with vacuum): from 41 s (24 atoms, 16 k-points, 6 steps) to 4.6 min (64 atoms, 12 k-points, 11 steps) on 16 vCPUs (AMD EPYC), summing to 17 min.", "r²SCAN single point with band energies, 4 runs (cell with vacuum): from 64 s (32 atoms, 20 k-points, bands at 29 k-points) to 3.0 min (64 atoms, 12 k-points, bands at 17 k-points) on 16 vCPUs (AMD EPYC), summing to 8.0 min.", "r²SCAN single point with band energies, 2 runs (8 atoms, bands at 1 k-point): 11 s (75 k-points) and 13 s (100 k-points) on 4 vCPUs (AMD EPYC).", "HSE06 single point with band energies (8 atoms, 75 k-points, bands at 3 k-points): 36 s on 16 vCPUs (AMD EPYC).", "HSE06 single point, 4 runs (cell with vacuum): from 70 s (24 atoms, 9 k-points) to 4.3 min (48 atoms, 6 k-points) on 16 vCPUs (AMD EPYC), summing to 10 min.", "Together these used 20 vCPU-hours.", "These runs were for 6 cuts of its faces together."]}}